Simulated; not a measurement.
{"step": "Ir(acac)(CO)2* + O* → Ir(CH3C(O)CHC(CH2)O)(CO)2* + OH*", "abbreviations": {"acac": "acetylacetonate, C5H7O2"}, "face": "Ir(100)", "about": "Part of a network of reactions for the thermal atomic layer deposition of Ir on itself. The slab was cut from the crystal at rev-vdW-DF2's lattice (a = 3.859 Å), and is 7.7 Å thick, with its lowest 60% of atoms held. In rev-vdW-DF2 its surface energy is 22% above that of the lowest face that was tried, (111). In rev-vdW-DF2's tests of this slab with Cl, CO and an adatom, a finer k-mesh than the energies' moved an energy of adsorption by up to 0.009 eV (0.5%), a wider cell (where the site was the same) by 0.02 eV (0.9%), and more held layers by 0.06 eV (3.3%), where the percentages are of those energies' mean size. This face is as it was cut. A real clean Ir(100) takes on a denser, nearly hexagonal top layer, which many adsorbates undo, and which wasn't calculated.", "method": "Plane-wave PAW DFT in our DFT code. rev-vdW-DF2 made the structures and vibrations, from starts that learned potentials proposed, and r²SCAN+rVV10, optB88-vdW and RPBE are single points on those structures. optB88-vdW is close kin to rev-vdW-DF2, so their agreement shows little, and RPBE has no dispersion, so it binds large fragments too weakly. A star marks what is adsorbed. Each fragment is alone in its cell on a clean face, where a film that grows is crowded and rough. Energies are electronic, with no zero-point energy unless they say so. The slab is Ir125, with its lowest 75 atoms held, in a cell of 1.86 nm² by 25 Å, with a dipole correction. Its k-mesh is 2×2 shifted for structures and 3×3 shifted for energies, which are extrapolated from a Gaussian smearing of 0.2 eV. Each energy had a search for lower electronic states. rev-vdW-DF2's also tested for a magnet, and the other methods have spin only where it found one. Wavenumbers are with the slab held still, so by the reduced mass the stretch of a bond to one of its atoms is too low, by up to about half where that atom is much the lighter. Reactants and products are each at their lowest found, and apart, from runs that aren't among those timed here. For a metal complex that any cycle doses, a whole silane, H2, O2, O3 and N2O, that is only among the forms in which it lands from the gas. Atoms count as bonded within 1.22 times the sum of their covalent radii plus 0.1 Å, and hollows of different stacking aren't told apart.", "search": "The learned potential PET-MAD began 18 scans and 40 guesses with the bonds half made, and refined the lowest, which it also tried at 24 other places. Another learned potential climbed from 32 copies of the lowest tops. DFT tried 3 of the lowest paths, and a lower one may exist. Moves between sites and conformers are taken to be faster than the step. One calculator jumped between all these structures, which is the likely cause of any warning on its trajectory's energy.", "known_errors": ["Against 15 barriers of small molecules on Ru, Rh, Ir and NiAl, derived from measurements (three are those of functionals that match molecular beams, one of them RPBE), the mean absolute error was 0.41 eV (46% of the mean size) in rev-vdW-DF2, 0.50 (55%) in r²SCAN+rVV10, 0.35 (39%) in optB88-vdW and 0.16 (18%) in RPBE. On average rev-vdW-DF2 put the 7 from the gas 0.56 eV (77%) too low, the 5 splittings on the surface 0.29 eV (31%) too low and the 3 recombinations 0.28 eV (22%) too high. In rev-vdW-DF2, 29 differences between them of over 0.2 eV (0.87 on average) were 58% off, and 86% had the right sign. So rev-vdW-DF2 missed our pass mark (0.2 eV and 25%, with differences under 50% off and 85% right in sign). RPBE met it. Trends between faces are barely tested. No measured case had a halogen, a precursor or a large ligand, or was on Mo or a silicide.", "In all 26 whole reactions that were checked against tabulated enthalpies (of metal halides, carbonyls and RuO₄), all four methods put the way from the gaseous precursor to the film too far uphill, by a mean 1.6 to 1.9 eV a molecule (47% to 57% of the mean size). Their spread doesn't show this error, and how it's shared among the steps is unknown.", "A random 162 steps were searched again on PET-MAD alone, about three times as hard and from another seed. In rev-vdW-DF2 its top was over 0.1 eV lower (about 14% of a typical barrier) in 24, and that much higher in 11. Only 10 of the lower ones were converged saddles that lead to the products, and those were at most 0.5 eV lower.", "As a test of the program alone, VASP made r²SCAN+rVV10 single points on the same structures for 1099 steps of smaller fragments without spin. Its barriers differed from our DFT code's by a mean 0.004 eV (0.6% of their mean size), and by at most 0.03."], "outcome": "In DFT a rough band between a minimum of the reactants and one of the products showed no saddle above both, so the top is the highest minimum on it.", "top_above_the_reactants_eV": {"rev-vdW-DF2": 0.72, "r²SCAN+rVV10": 0.72, "optB88-vdW": 0.76, "RPBE": 0.85, "range": "0.13 eV, 17% of their mean size (0.04 eV without RPBE)"}, "reaction_energy_eV": {"rev-vdW-DF2": -0.84, "r²SCAN+rVV10": -1.08, "optB88-vdW": -0.78, "RPBE": -0.69, "range": "0.39 eV, 46% of their mean size (0.30 eV without RPBE)", "signs": "agree"}, "rates": {"about": "By transition-state theory, at kT/h over the highest in free energy of the top and the two sides, with no tunnelling, diffusion or count of equivalent paths. Where two fragments meet, a constant is per site, and is to be multiplied by both coverages. The adsorbate's atoms vibrate harmonically on a rigid slab, with imaginary modes and those under 50 cm⁻¹ raised to that, which understates the entropy of what is loosely bound.", "°C": [200, 300, 400], "forward": {"rev-vdW-DF2_zero_point_change_to_the_top_eV": -0.06, "rev-vdW-DF2_prefactor_over_the_top_at_300_°C_per_s": "1.6e+12", "log10_rate_constant_per_s": {"rev-vdW-DF2": [5.2, 6.4, 7.4], "r²SCAN+rVV10": [5.1, 6.4, 7.3], "optB88-vdW": [4.7, 6.1, 7.0], "RPBE": [3.7, 5.2, 6.3], "range": [1.5, 1.2, 1.1], "range_without_RPBE": [0.5, 0.3, 0.4]}}, "backward": {"rev-vdW-DF2_zero_point_change_to_the_top_eV": -0.07, "rev-vdW-DF2_prefactor_over_the_top_at_300_°C_per_s": "2.2e+12", "log10_rate_constant_per_s": {"rev-vdW-DF2": [-3.6, -0.8, 1.2], "r²SCAN+rVV10": [-6.2, -2.9, -0.6], "optB88-vdW": [-3.3, -0.5, 1.4], "RPBE": [-3.5, -0.7, 1.3], "range": [2.9, 2.4, 2.0], "range_without_RPBE": [2.9, 2.4, 2.0]}}}, "in_rev-vdW-DF2": {"apart": {"Ir(acac)(CO)2*": "Ir to 4 Ir; C to 1 Ir (×3); O to 1 Ir", "O*": "O to 2 Ir", "Ir(CH3C(O)CHC(CH2)O)(CO)2*": "Ir to 4 Ir; C to 1 Ir (×3); O to 2 Ir", "OH*": "O to 2 Ir"}, "along_the_path": {"before": {"eV_against_the_top_on_the_structures_mesh": -0.75, "parting_C2–H4_Å": 1.1, "forming_H4–O20_Å": 2.78, "bonded": "Ir to 4 Ir; C to 1 Ir (×3); O to 1 Ir; O to 2 Ir"}, "top": {"eV_against_the_top_on_the_structures_mesh": 0.0, "parting_C2–H4_Å": 1.65, "forming_H4–O20_Å": 1.06, "bonded": "Ir to 4 Ir; C to 1 Ir (×3); O to 1 Ir; O to 2 Ir"}, "after": {"eV_against_the_top_on_the_structures_mesh": 0.0, "parting_C2–H4_Å": 1.65, "forming_H4–O20_Å": 1.06, "bonded": "Ir to 4 Ir; C to 1 Ir (×3); O to 1 Ir; O to 2 Ir"}}, "at_the_top": {"bonds_to_the_slab_Å": {"Ir1–Ir(s)": [2.68, 2.7, 2.76, 2.83], "C8–Ir(s)": [2.2], "C10–Ir(s)": [2.17], "O15–Ir(s)": [2.04], "C18–Ir(s)": [2.0], "O20–Ir(s)": [2.04, 2.06]}, "own_bonds_Å": {"C2–C6": 1.39, "Ir1–O7": 2.1, "C6–O7": 1.31, "C6–C8": 1.51, "C8–C10": 1.51, "C10–C11": 1.52, "Ir1–O15": 2.25, "C10–O15": 1.42, "Ir1–C16": 1.89, "C16–O17": 1.15, "Ir1–C18": 2.04, "C18–O19": 1.18}, "bader_charge_e": -0.96, "bader_charges_e": {"Ir1": 0.69, "C2": -0.14, "C6": 0.67, "O7": -1.04, "C8": -0.12, "C10": 0.38, "C11": 0.03, "O15": -0.91, "C16": 1.0, "O17": -1.08, "C18": 0.83, "O19": -1.07, "O20": -0.94}, "work_function_eV": {"clean": 5.81, "with_it": 5.58}, "d_band_centre_of_the_bonded_atoms_when_clean_eV": -2.03, "largest_move_of_a_slab_atom_Å": 0.15, "wavenumbers_cm-1": "46 59 66 83 90 103 124 133 145 166 191 218 230 236 250 267 311 354 367 392 403 424 433 455 468 473 507 517 548 561 639 642 666 693 768 816 950 951 968 1000 1001 1044 1102 1133 1227 1269 1341 1355 1410 1418 1457 1813 2014 2057 2914 2955 2995 3027 3047 3148", "structure_Å": "Ir1 0.00 0.00 1.96; C2 -2.52 3.04 3.56; H3 -3.05 2.44 4.30; H4 -3.48 2.67 2.27; H5 -2.70 4.12 3.55; C6 -1.38 2.51 2.97; O7 -1.06 1.27 3.25; C8 -0.56 3.43 2.10; H9 -0.70 4.45 2.48; C10 0.93 3.18 2.02; C11 1.76 3.88 3.09; H12 2.83 3.70 2.92; H13 1.48 3.48 4.08; H14 1.57 4.96 3.07; O15 1.33 1.82 1.97; C16 1.08 -0.89 3.24; O17 1.75 -1.47 3.97; C18 -1.45 -1.43 2.13; O19 -2.03 -1.88 3.05; O20 -4.22 2.59 1.53; Ir(s) 1.42 -1.53 0.06; Ir(s) 1.45 1.21 0.02; Ir(s) -1.37 -1.55 0.14; Ir(s) -1.34 1.20 -0.03; Ir(s) -1.30 3.89 0.08; Ir(s) 1.39 3.94 0.04; Ir(s) -4.06 1.15 0.07; Ir(s) -4.07 4.02 0.08"}}, "notes": ["Whatever has over nine atoms other than H is in a wider cell than the rest. Each energy is taken against its own cell's clean slab.", "Another path has a saddle in rev-vdW-DF2, at +0.22 eV from this top."], "run_times": ["a search for a fragment's poses with the learned potential PET-MAD (144 atoms): 3,476 s on 16 vCPUs (AMD EPYC).", "a search for a step's saddles with the learned potential PET-MAD (145 atoms): 2,316 s on 16 vCPUs (AMD EPYC).", "rev-vdW-DF2 search for a saddle and its ends in our DFT code, with the learned potential PET-MAD choosing the steps (145 atoms): 6,673 s on 16 vCPUs (AMD EPYC).", "rev-vdW-DF2 relaxation of a slab in our DFT code (125 atoms): 186 s on 16 vCPUs (Intel Xeon).", "a run of our DFT code that needed more memory, 2 runs (125 to 145 atoms): 391 to 450 s each on 16 vCPUs (AMD EPYC, Intel Xeon).", "rev-vdW-DF2 single point on a slab in our DFT code, with a search for lower electronic states, 2 runs (125 to 145 atoms): 705 to 863 s each on 32 vCPUs (Intel Xeon).", "r²SCAN+rVV10 single point on a slab in our DFT code, with a search for lower electronic states, 2 runs (125 to 145 atoms): 405 to 1,005 s each on 16 vCPUs (AMD EPYC, Intel Xeon).", "optB88-vdW single point on a slab in our DFT code, with a search for lower electronic states, 2 runs (125 to 145 atoms): 155 to 362 s each on 16 vCPUs (AMD EPYC, Intel Xeon).", "RPBE single point on a slab in our DFT code, with a search for lower electronic states, 2 runs (125 to 145 atoms): 231 to 480 s each on 16 vCPUs (Intel Xeon).", "rev-vdW-DF2 single point on a slab in our DFT code, with a search for lower electronic states (125 atoms): 291 s on 16 vCPUs (Intel Xeon).", "searches for saddles and their ends with a learned potential, and not DFT (145 atoms): 17 s on one shared H100.", "rev-vdW-DF2 force constants of an adsorbate by finite differences in our DFT code, 4 runs (145 atoms): 1,300 to 2,523 s each on 16 vCPUs (AMD EPYC, Intel Xeon)."]}